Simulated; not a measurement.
{"formula": "C9H10BF3N3P", "space_group": "P2_1", "property": "spin–orbit splittings at the band edges", "method": {"name": "r²SCAN with spin–orbit coupling", "program": "dft", "known_error": "In our tests on 11 semiconductors with no atom heavier than tellurium, r²SCAN's split-off energies were typically 5% under the measured ones (in Carrier and Wei, arXiv:cond-mat/0403409), while its gaps are usually too narrow, and its spin splittings have had only one test against measurement (Sakano et al., arXiv:1205.3005)."}, "notes": ["The bands, and so the gap, were made self-consistent with spin–orbit coupling, with no atom moved.", "Coordinates of k are in the reciprocal axes of the conventional cell.", "The remaining notes are on the crystal's structure and ground state.", "In a crystal of molecules, the gap in r²SCAN+rVV10 was typically 35 to 45% narrower than by G₀W₀ in our tests."], "caution": "The crystal's structure or ground state is in some doubt; see the notes after the results.", "structure": {"cell": {"a": 5.476, "b": 8.464, "c": 11.784, "beta": 94.47}, "sites": [["C", "2a", 0.0086, 0, 0.4734], ["C", "2a", 0.0841, 0.0906, 0.3834], ["C", "2a", 0.0834, 0.1749, 0.8468], ["C", "2a", 0.0697, 0.5945, 0.7277], ["C", "2a", 0.1506, 0.9931, 0.576], ["C", "2a", 0.3018, 0.176, 0.3979], ["C", "2a", 0.3696, 0.0773, 0.5899], ["C", "2a", 0.444, 0.1695, 0.5013], ["C", "2a", 0.4725, 0.2122, 0.9685], ["H", "2a", -0.0138, 0.6674, 0.7904], ["H", "2a", 0.1615, 0.4339, 0.5371], ["H", "2a", 0.091, 0.9233, 0.6457], ["H", "2a", 0.3573, 0.2494, 0.3288], ["H", "2a", 0.2535, 0.64, 0.7185], ["H", "2a", 0.3967, 0.2061, 0.0511], ["H", "2a", 0.3813, 0.7989, 0.0288], ["H", "2a", 0.3873, 0.7368, 0.4878], ["H", "2a", 0.5196, 0.5699, 0.3297], ["H", "2a", 0.4639, 0.5961, 0.056], ["B", "2a", -0.0527, 0.4906, 0.1176], ["P", "2a", 0.1047, 0.7823, 0.2468], ["N", "2a", 0.1002, 0.4339, 0.7748], ["N", "2a", 0.2786, 0.2637, 0.8841], ["N", "2a", 0.2924, 0.4089, 0.845], ["F", "2a", -0.0617, 0.4754, 0.9988], ["F", "2a", 0.2436, 0.9023, 0.8407], ["F", "2a", 0.1737, 0.4351, 0.1667]], "relaxed_in": "r²SCAN+rVV10", "starting_structure": "a measured one from the Crystallography Open Database"}, "values": {"r²SCAN_gap_without_the_coupling_eV": 3.37, "r²SCAN_gap_with_the_coupling_eV": 3.37, "valence_top_at": "zone-boundary point k = (0.5, 0.5, −0.5)", "conduction_bottom_at": "zone-boundary point k = (0.5, 0, −0.5)", "valence_spin_splitting_meV": 0, "conduction_spin_splitting_meV": 0, "conduction_spin_splitting_coefficient_α_eV_Å": "under 0.05"}, "ground_state": {"method": "r²SCAN+rVV10", "program": "dft", "energy_above_hull_meV_per_atom": 285, "magnetic_order": "none"}, "notes_on_the_results": {"notes": ["Without the coupling, neither edge is a threefold level that lies clear of the other bands, so no split-off energy is given.", "Spins at the valence edge: the band's two branches lie within 1 meV of each other. At the zone-boundary point k = (0.5, 0.5, −0.5) the level is fourfold, or nearly, so no one linear coefficient describes it.", "Spins at the conduction edge: the band's two branches lie within 1 meV of each other. Near the zone-boundary point k = (0.5, 0, −0.5) they have no splitting that is linear in k, or one with a coefficient under 0.05 eV Å.", "The remaining notes are on the crystal's structure and ground state.", "The crystal's relaxation moved far from the starting structure.", "Its volume ends 6% smaller than in the measured structure from which it began. The calculation leaves out thermal and zero-point expansion."]}, "run_times": {"this_property": ["r²SCAN single point, 2 runs (54 atoms): 10 s (24 k-points) and 23 s (72 k-points) on 16 vCPUs (AMD EPYC).", "r²SCAN single point with band energies, 2 runs (54 atoms, 24 k-points): 15 s (bands at 20 k-points) and 26 s (bands at 54 k-points) on 16 vCPUs (AMD EPYC).", "r²SCAN+SOC single point with band energies (54 atoms, 24 k-points, with a search for the band edges over many further k-points): 2.1 min on 16 vCPUs (AMD EPYC).", "Together these used 53 vCPU-minutes."]}}